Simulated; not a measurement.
{"formula": "CsCo2InCl8", "space_group": "R-3", "property": "effective masses", "method": {"name": "r²SCAN+U+rVV10 without spin–orbit coupling or phonons, as the bare bands' conductivity masses, averaged over each edge's carriers at 300 K", "program": "The DFT code and BoltzTraP2 26.3.1"}, "notes": ["A carrier's mass is the harmonic mean over directions.", "The distance to the next band is the least at one k-point, among the states within 0.1 eV of the edge.", "Spin–orbit coupling on its heavy atoms can change the masses markedly.", "The moments are held in their order, which a real crystal may have lost at 300 K. Another order, even of nearly the same energy, can halve or double a heavy mass.", "Values are capped at 50 mₑ. A heavier mass is only rough, and the interpolation's noise can make it far too light.", "These masses can depend strongly on the U, and with the same U two codes differed by a quarter in one of our tests. Real carriers in such a crystal may hop as small polarons, which are left out.", "Coordinates of k are in the reciprocal axes of the conventional cell.", "The remaining notes are on the crystal's structure and ground state.", "In our tests on five chlorides and bromides, the gap in r²SCAN with a U was up to 1.5 eV too narrow.", "r²SCAN+U+rVV10 can choose the wrong magnetic order, or give one to a crystal that really has none."], "caution": "Some of these results are doubtful; see the notes after them.", "structure": {"cell": {"a": 6.305, "c": 27.314}, "sites": [["Cs", "3a", 0, 0, 0], ["Co", "6c", 0, 0, 0.2452], ["In", "3b", 0, 0, 0.5], ["Cl", "6c", 0, 0, 0.3259], ["Cl", "18f", 0.017, 0.336, 0.5534]], "relaxed_in": "r²SCAN+U+rVV10 (U = 2.3 eV on Co)", "starting_structure": "a calculated one from the Alexandria database"}, "values": {"electron_mass_mₑ": 3.3, "electron_masses_by_direction_mₑ": {"in the ab plane": 2.4, "along c": 11}, "electron_density_of_states_mass_mₑ": 2.7, "effective_density_of_conduction_states_at_300_K_per_cm3": 1.1e+20, "conduction_bottom_at": "Γ", "distance_to_the_next_conduction_band_of_its_spin_eV": 0.49, "hole_mass_mₑ": 7.8, "hole_masses_by_direction_mₑ": {"in the ab plane": 5.2, "along c": "over 50"}, "hole_density_of_states_mass_mₑ": 14, "effective_density_of_valence_states_at_300_K_per_cm3": 1.3e+21, "valence_top_at": "near k = (0.32, 0.32, 0.05)", "distance_to_the_next_valence_band_of_its_spin_eV": 0.0}, "ground_state": {"method": "r²SCAN+U+rVV10", "program": "dft", "energy_above_hull_meV_per_atom": 61, "magnetic_order": "antiferromagnetic", "kind_of_order_is_decided_in_this_method": false}, "notes_on_the_results": {"notes": ["Holes, whose edge lies at a point near k = (0.32, 0.32, 0.05): 5.25 mₑ in the ab plane and 300 along c, with a harmonic mean of 7.81. Their density-of-states mass, with all bands and valleys, is 13.7 mₑ. At the edge's own wavevector, the next band of its spin lies 0.33 eV lower. Among the states within 0.1 eV of the edge, that vertical distance falls to zero.", "The remaining notes are on the crystal's structure and ground state.", "The magnetic order is undecided, since the lowest states are too close to rank with confidence.", "The gap depends on the order: in r²SCAN+U+rVV10 and on the same k-points, another state, with a net moment of 6.0 μB per formula unit, has a gap that is 0.19 eV narrower."], "on_the_method": {"known_error": "We have no test on magnets or on bands as narrow as its electrons' and holes', whose masses depend strongly on the functional and the U, and whose real carriers often hop as small polarons."}}, "run_times": {"this_property": ["r²SCAN+U+rVV10 single point with band energies, 6 runs (12 atoms, 196 k-points, spin-polarised): from 24 s (bands at 1 k-point) to 82 s (bands at 320 k-points) on 16 vCPUs (Intel Xeon), summing to 5.2 min.", "BoltzTraP2, band interpolation and Boltzmann transport (12 atoms, 10 bands, 334 irreducible k-points): 6 s on 4 vCPUs (AMD EPYC).", "Together these used 83 vCPU-minutes."]}}